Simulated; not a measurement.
{"molecule": "Rh(NMe2)3", "what": "How tris(dimethylamido)rhodium ionises, takes up an electron and breaks into ions, in the gas", "formula": "C6H18N3Rh", "ligands": {"NMe2": "dimethylamido"}, "about": "Each species is calculated as one molecule in vacuum, in its lowest form found. Molecules are chosen to fill series, and some have never been made.", "series": ["The ions of M(NMe2)3, in the gas", "The ions of RhX3, in the gas", "The ions of Rh(NMe2)ₙ, in the gas", "Ions by the loss of NMe2 from M(NMe2)3, in the gas", "Ions by the loss of X from RhX3, in the gas", "Ions by the loss of NMe2 from Rh(NMe2)ₙ, in the gas"], "method": {"program": "PySCF 2.15.1, with density fitting. Our own code converges most of its orbitals, by direct minimisation, moves the atoms, and does some of its sums in a faster order.", "structures": "Relaxed in ωB97X-D3(BJ) and def2-TZVP (def2-SVP on C and H past 12 atoms), with core potentials beyond Kr, and with diffuse s and p functions for an anion. Differences of its forces gave the harmonic vibrations. Hirshfeld's charges and spins rest on spherical, spin-restricted Hartree–Fock atoms in their ground configurations, with fractional fillings.", "search": "A neutral's shapes, conformers and spins were searched with the learned potential OrbMol-v2, and then with DFT. Each ion was relaxed in its likely spins, first in def2-SVP, from the neutral's structure, from forms that the potential proposed and, with up to 8 atoms, from stretched and bent ones. NMe2⁺ also started with a hydrogen moved on to the radical's N, O or S. An ion is given in the lowest form that any start reached, even if its bonds changed. Other isomers weren't searched for, and may lie lower.", "energies": "Differences of single points on those structures, with all electrons and scalar relativity (X2C), in x2c-TZVPPall with diffuse s, p and d functions (on H, x2c-TZVPall with a diffuse s). Each electronic state is the lowest found in ωB97X-D3(BJ), and the other methods start from it. Open shells are unrestricted, and so is a singlet where that was found to lower it. The main method is ωB97M-V, whose VV10 term is added after convergence, and B2GP-PLYP is a double hybrid. Each species has the spin that is lowest in ωB97M-V, unless all three other functionals put another lower. PBE0, and r²SCAN more so, tend to spread a hole or an extra electron too widely, which makes such ions too stable. An anion counts only if it holds its electron, in ωB97M-V and at its own structure, since the energy of one that doesn't depends on the basis.", "shared_terms": "Every method's value includes the same spin–orbit shift, from two-component X2C with Boettger's screening, in a split-valence basis, with 30% exact and 70% non-collinear Slater exchange, whose spin part is scaled where a transition metal's spin would otherwise change. In tests that scaling itself lowered a state by up to 0.14 eV (2% of an ionisation energy), and which states had it isn't recorded. The shift can also miss much of a degenerate level's lowering, which matters most in small radicals of heavy metals. Adiabatic values and thresholds are for 0 K, with the same unscaled zero-point energies. Vertical ones have none. An affinity is positive where the anion lies below the neutral.", "neutrals_whose_search_was_refined_in_PBE0-D3(BJ)_in_dft": ["NMe2"]}, "checks_against_measurements": ["On 24 measured vertical ionisation energies of transition metals' compounds (d⁰ and d¹⁰ halides and oxides, metallocenes and two carbonyls), ωB97M-V is off by a mean of 0.22 eV (2.3%), which passes the limit of 5% that was set beforehand, as do its trends. It had no case like this one, so this counts as unchecked.", "On 23 measured adiabatic ionisation energies of transition metals' compounds (small oxides, carbonyls, Cp compounds and three monofluorides), ωB97M-V is off by a mean of 0.22 eV (2.9%), which passes the limit of 5% that was set beforehand, as do its trends. It had no case like this one, so this counts as unchecked.", "On 36 measured adiabatic electron affinities of transition metals' compounds (mostly oxides and carbonyls, with only two halides), ωB97M-V is off by a mean of 0.20 eV (9.8%), which passes the limit of 12% that was set beforehand, as do its trends. It had no case like this one, so this counts as unchecked.", "On 14 measured vertical detachment energies (two thirds of them of metal halides' closed-shell anions), ωB97M-V is off by a mean of 0.13 eV (2.7%), but that is too few to judge. It gave no value for 1 more. Its mean signed error is -2.0%, and its largest is 0.22 eV. Its differences between related molecules are 17% off, and 5 of the 5 that are clearly not zero have the right sign. The other methods' mean errors are PBE0-D3(BJ) 11.1% on 14, r²SCAN-D4 15.0% on 14, B2GP-PLYP-D3(BJ) 5.4% on 14, CCSD(T) 1.2% on 14.", "On 16 measured thresholds of dissociative ionisation (of halomethanes, three hydrides and three carbonyls), ωB97M-V is off by a mean of 0.25 eV (2.1%), which passes the limit of 3% that was set beforehand, as do its trends. It had no case like this one, so this counts as unchecked.", "Vertical affinities and the other thresholds have no check of their own."], "check_of_the_search": "120 of these molecules, of up to 25 atoms, were drawn at random and calculated again from other starts, with twice the search. Of 63 main-group ones, 59 kept their ionisation energies and adiabatic affinity within 0.05 eV (about 0.5% of an ionisation energy), and in 1 a value changed by over 0.2 eV or only one search found the ion. Of 57 with a transition metal, 54 kept their ionisation energies and adiabatic affinity within 0.05 eV (about 0.5% of an ionisation energy), and in none a value changed by over 0.2 eV or only one search found the ion.", "check_in_a_second_code": "Psi4 1.11 repeated ωB97M-V's single points for 56 small molecules drawn at random, from its own first guess and with no search for the electronic state. Of 99 adiabatic ionisation energies and affinities, 88 agree within 0.02 eV (about 0.2% of an ionisation energy, or 1% of an affinity), and 9 differ by over 0.1 eV. In 8 of those Psi4's total energies are the higher, as they would be if it stopped in a higher state. The median difference is 0.3 meV. ", "doubts": ["Some of these results are doubtful; see the notes after them."], "ionisation": {"vertical_ionisation_energy": {"eV": {"ωB97M-V": 6.88, "PBE0-D3(BJ)": 6.59, "r²SCAN-D4": 6.42, "B2GP-PLYP-D3(BJ)": 6.59}, "agreement": "They agree on its sign, and span 0.46 eV (7% of ωB97M-V's).", "of_which_eV": {"spin–orbit": -0.02}}, "adiabatic_ionisation_energy": {"eV": {"ωB97M-V": 6.84, "PBE0-D3(BJ)": 6.57, "r²SCAN-D4": 6.42, "B2GP-PLYP-D3(BJ)": 6.58}, "agreement": "They agree on its sign, and span 0.42 eV (6% of ωB97M-V's).", "of_which_eV": {"zero-point": 0.01, "spin–orbit": -0.02}}, "the_ion's_relaxation_from_the_neutral's_structure_in_ωB97M-V_eV": -0.05, "the_orbital_that_is_emptied_in_ωB97M-V": {"percent_on": {"Rh 4d": 68, "Rh 5s": 16, "N 2p": 10}, "rms_radius_Å": 1.4, "without_that_electron_it_is_a": "doublet"}}, "attachment": {"adiabatic_electron_affinity": {"eV": {"ωB97M-V": 0.73, "PBE0-D3(BJ)": 0.5, "r²SCAN-D4": 0.41, "B2GP-PLYP-D3(BJ)": 0.22}, "agreement": "They agree on its sign, and span 0.51 eV (70% of ωB97M-V's).", "of_which_eV": {"zero-point": 0.13, "spin–orbit": 0.01}}, "anion's_vertical_detachment_energy": {"eV": {"ωB97M-V": 1.69, "PBE0-D3(BJ)": 1.46, "r²SCAN-D4": 1.28, "B2GP-PLYP-D3(BJ)": 1.62}, "agreement": "They agree on its sign, and span 0.41 eV (24% of ωB97M-V's).", "of_which_eV": {"spin–orbit": -0.01}}, "the_extra_electron's_orbital_in_the_relaxed_anion_in_ωB97M-V": {"percent_on": {"Rh 4d": 55, "N 2p": 28, "H 1s": 7}, "rms_radius_Å": 1.8, "note": "One of the two states is a broken-symmetry singlet, which can make this orbital too local.", "without_that_electron_it_is_a": "singlet"}, "notes": ["At the neutral's structure, Rh(NMe2)3⁻ isn't bound in these calculations, so no vertical affinity is given."]}, "breaking": {"a_threshold_is": "The least energy that an electron has to bring, for two parts at rest in their lowest forms. An ion can appear later than that, since no barrier or rate of breaking is calculated, and attachment happens only at the molecule's resonances, which aren't calculated either. A negative threshold means that the step gives out energy. To break a bond into neutrals or an ion pair, an electron usually has to excite the molecule first, which can take several eV more than the energy given. Only the breaks that are listed were calculated, and another, such as one within a ligand or the loss of H2 or HX, may need less.", "breaks": [{"parts": [{"species": "Rh(NMe2)2", "name": "bis(dimethylamido)rhodium", "spins": {"Rh(NMe2)2": "doublet", "Rh(NMe2)2⁺": "singlet", "Rh(NMe2)2⁻": "singlet"}, "in_ωB97M-V_eV": {"adiabatic ionisation energy": 6.77, "adiabatic electron affinity": 1.06}}, {"species": "NMe2", "name": "dimethylaminyl radical", "spins": {"NMe2": "doublet", "NMe2⁺": "singlet", "NMe2⁻": "singlet"}, "in_ωB97M-V_eV": {"adiabatic ionisation energy, to NMe2⁺ (rearranged)": 5.76, "adiabatic electron affinity": 0.47}, "notes": ["NMe2⁺ has 1 stretched or broken C–H bond (1.97 Å) and 1 new N–H contact at a bonding distance (1.02 Å).", "In the search's def2-SVP, the lowest form with the neutral's bonds is a triplet 3.2 eV higher, which may not be a minimum."]}], "thresholds": [{"bond dissociation energy at 0 K": "Rh(NMe2)3 → Rh(NMe2)2 + NMe2", "eV": {"ωB97M-V": 2.26, "PBE0-D3(BJ)": 2.39, "r²SCAN-D4": 2.55, "B2GP-PLYP-D3(BJ)": 2.74}, "agreement": "They agree on its sign, and span 0.48 eV (21% of ωB97M-V's).", "of_which_eV": {"zero-point": -0.12, "spin–orbit": -0.02}}, {"dissociative ionisation": "e⁻ + Rh(NMe2)3 → Rh(NMe2)2⁺ + NMe2 + 2 e⁻", "eV": {"ωB97M-V": 9.03, "PBE0-D3(BJ)": 8.99, "r²SCAN-D4": 9.03, "B2GP-PLYP-D3(BJ)": 9.88}, "agreement": "They agree on its sign, and span 0.89 eV (10% of ωB97M-V's).", "of_which_eV": {"zero-point": -0.14, "spin–orbit": -0.02}, "dissociation_energy_of_Rh(NMe2)3⁺_into_these_in_ωB97M-V_eV": 2.2}, {"dissociative ionisation": "e⁻ + Rh(NMe2)3 → Rh(NMe2)2 + NMe2⁺ (rearranged) + 2 e⁻", "eV": {"ωB97M-V": 8.02, "PBE0-D3(BJ)": 8.28, "r²SCAN-D4": 8.54, "B2GP-PLYP-D3(BJ)": 8.47}, "agreement": "They agree on its sign, and span 0.52 eV (6% of ωB97M-V's).", "of_which_eV": {"zero-point": 0.03, "spin–orbit": -0.02}, "dissociation_energy_of_Rh(NMe2)3⁺_into_these_in_ωB97M-V_eV": 1.18}, {"dissociative attachment": "e⁻ + Rh(NMe2)3 → Rh(NMe2)2⁻ + NMe2", "eV": {"ωB97M-V": 1.21, "PBE0-D3(BJ)": 1.44, "r²SCAN-D4": 1.55, "B2GP-PLYP-D3(BJ)": 1.88}, "agreement": "They agree on its sign, and span 0.67 eV (55% of ωB97M-V's).", "of_which_eV": {"zero-point": -0.21, "spin–orbit": -0.05}, "dissociation_energy_of_Rh(NMe2)3⁻_into_these_in_ωB97M-V_eV": 1.94}, {"dissociative attachment": "e⁻ + Rh(NMe2)3 → Rh(NMe2)2 + NMe2⁻", "eV": {"ωB97M-V": 1.8, "PBE0-D3(BJ)": 2.0, "r²SCAN-D4": 2.15, "B2GP-PLYP-D3(BJ)": 2.28}, "agreement": "They agree on its sign, and span 0.48 eV (27% of ωB97M-V's).", "of_which_eV": {"zero-point": -0.2, "spin–orbit": -0.02}, "dissociation_energy_of_Rh(NMe2)3⁻_into_these_in_ωB97M-V_eV": 2.53}, {"ion pair": "e⁻ + Rh(NMe2)3 → Rh(NMe2)2⁻ + NMe2⁺ (rearranged) + e⁻", "eV": {"ωB97M-V": 6.97, "PBE0-D3(BJ)": 7.33, "r²SCAN-D4": 7.54, "B2GP-PLYP-D3(BJ)": 7.61}, "agreement": "They agree on its sign, and span 0.64 eV (9% of ωB97M-V's).", "of_which_eV": {"zero-point": -0.06, "spin–orbit": -0.05}}]}], "notes": ["In ωB97M-V the lowest dissociative ionisation here is e⁻ + Rh(NMe2)3 → Rh(NMe2)2 + NMe2⁺ (rearranged) + 2 e⁻, at 8.02 eV. It's the lowest in the other methods too.", "Of the thresholds given, the lowest whose ion keeps its own bonds is e⁻ + Rh(NMe2)3 → Rh(NMe2)2⁺ + NMe2 + 2 e⁻, at 9.03 eV.", "In ωB97M-V the lowest dissociative attachment here is e⁻ + Rh(NMe2)3 → Rh(NMe2)2⁻ + NMe2, at 1.21 eV. It's the lowest in the other methods too."]}, "structures": [{"species": "Rh(NMe2)3", "spin": "singlet", "spins_relaxed": ["singlet", "triplet", "quintet"], "starts_relaxed": {"by the learned potential": 46, "by DFT": 4}, "in_ωB97X-D3(BJ)": {"parts": [{"part": "Rh", "count": 1, "Hirshfeld_charge_e": 0.36}, {"part": "NMe2", "count": 3, "distances_Å": {"Rh–N": 1.842}, "Hirshfeld_charge_e": -0.12}], "angles_degrees": {"N–Rh–N": [120]}, "zero_point_energy_eV": 6.713, "atoms_Å": "Rh 0.000 0.000 0.000; C 0.840 2.579 1.038; N 0.974 1.136 1.074; C 1.950 0.678 2.043; H 0.092 2.877 0.291; H 0.524 2.974 2.024; H 1.803 3.062 0.778; H 2.955 1.088 1.821; H 2.015 -0.419 2.033; H 1.676 1.000 3.067; C -1.773 -1.880 1.326; N -1.625 -0.647 0.578; C -2.886 0.025 0.329; H -0.794 -2.350 1.489; H -2.418 -2.599 0.783; H -2.238 -1.693 2.313; H -3.393 0.283 1.279; H -2.722 0.951 -0.238; H -3.573 -0.622 -0.251; C 1.492 -1.650 -1.868; N 0.650 -0.489 -1.653; C 0.374 0.250 -2.869; H 2.471 -1.357 -2.296; H 1.017 -2.359 -2.575; H 1.672 -2.175 -0.920; H -0.265 1.117 -2.655; H 1.311 0.614 -3.335; H -0.142 -0.388 -3.613"}}, {"species": "Rh(NMe2)3⁺", "spin": "doublet", "⟨S²⟩_in_ωB97M-V": 0.75, "spins_relaxed": ["doublet", "quartet"], "electronic_energies_of_other_low_spins_over_this_one_eV": {"quartet": {"ωB97M-V": 0.48, "PBE0-D3(BJ)": 0.67, "r²SCAN-D4": 0.74, "B2GP-PLYP-D3(BJ)": 1.25}}, "starts_relaxed": {"by the learned potential": 60, "by DFT": 4}, "in_ωB97X-D3(BJ)": {"parts": [{"part": "Rh", "count": 1, "Hirshfeld_charge_e": 0.68, "Hirshfeld_spin": 0.88}, {"part": "NMe2", "count": 3, "distances_Å": {"Rh–N": 1.828}, "Hirshfeld_charge_e": 0.1, "Hirshfeld_spin": 0.04}], "angles_degrees": {"N–Rh–N": [120]}, "zero_point_energy_eV": 6.721, "atoms_Å": "Rh 0.000 0.000 0.000; C 0.810 2.565 1.002; N 0.967 1.123 1.070; C 1.939 0.621 2.026; H 0.054 2.833 0.247; H 0.483 2.965 1.976; H 1.763 3.046 0.723; H 2.945 1.010 1.794; H 1.977 -0.479 1.993; H 1.668 0.927 3.051; C -1.729 -1.871 1.325; N -1.617 -0.637 0.568; C -2.855 0.072 0.294; H -0.735 -2.321 1.476; H -2.360 -2.599 0.787; H -2.176 -1.679 2.315; H -3.356 0.354 1.236; H -2.653 0.990 -0.279; H -3.540 -0.561 -0.296; C 1.486 -1.660 -1.810; N 0.649 -0.486 -1.638; C 0.344 0.275 -2.837; H 2.470 -1.377 -2.222; H 1.009 -2.380 -2.497; H 1.649 -2.161 -0.843; H -0.295 1.137 -2.592; H 1.271 0.652 -3.302; H -0.189 -0.355 -3.570"}}, {"species": "Rh(NMe2)3⁻", "spin": "doublet", "⟨S²⟩_in_ωB97M-V": 0.76, "spins_relaxed": ["doublet", "quartet"], "starts_relaxed": {"by the learned potential": 56, "by DFT": 6}, "in_ωB97X-D3(BJ)": {"parts": [{"part": "Rh", "count": 1, "Hirshfeld_charge_e": 0.28, "Hirshfeld_spin": 0.7}, {"part": "NMe2", "count": 1, "distances_Å": {"Rh–N": 1.978}, "Hirshfeld_charge_e": -0.46, "Hirshfeld_spin": 0.07}, {"part": "NMe2", "count": 1, "distances_Å": {"Rh–N": 1.937}, "Hirshfeld_charge_e": -0.37, "Hirshfeld_spin": 0.12}, {"part": "NMe2", "count": 1, "distances_Å": {"Rh–N": 1.973}, "Hirshfeld_charge_e": -0.44, "Hirshfeld_spin": 0.11}], "angles_degrees": {"N–Rh–N": [103, 106, 151]}, "zero_point_energy_eV": 6.586, "atoms_Å": "Rh 0.000 0.000 0.000; C 0.234 2.616 1.412; N 0.729 1.267 1.333; C 1.099 0.789 2.640; H -0.036 2.985 0.409; H -0.676 2.706 2.056; H 0.988 3.320 1.840; H 1.887 1.422 3.115; H 1.488 -0.240 2.578; H 0.236 0.771 3.349; C -2.035 -1.996 0.504; N -1.698 -0.608 0.706; C -2.833 0.244 0.457; H -1.166 -2.637 0.720; H -2.365 -2.223 -0.537; H -2.865 -2.306 1.180; H -3.688 -0.024 1.121; H -2.571 1.296 0.656; H -3.215 0.183 -0.590; C 0.692 -2.170 -1.937; N 0.084 -0.877 -1.765; C -0.908 -0.641 -2.780; H 1.187 -2.275 -2.933; H -0.045 -3.009 -1.868; H 1.458 -2.341 -1.164; H -1.377 0.345 -2.636; H -0.474 -0.664 -3.808; H -1.726 -1.404 -2.773"}}], "notes_on_the_results": {"doubts": ["ωB97M-V lies 0.36 eV outside the other functionals' range for e⁻ + Rh(NMe2)3 → Rh(NMe2)2⁻ + NMe2⁺ (rearranged) + e⁻, so the main value is unsure. In smaller compounds of transition metals where it did so, CCSD(T) usually lay towards the others.", "The double hybrid lies 0.84 eV outside the other functionals' range for e⁻ + Rh(NMe2)3 → Rh(NMe2)2⁺ + NMe2 + 2 e⁻. Either side may be wrong, as where one determinant describes a species badly.", "Rh(NMe2)3⁺ keeps 1 imaginary mode, of up to 89i cm⁻¹, which pushing the atoms that way didn't remove.", "The methods disagree on the spin of Rh(NMe2)2⁺: the triplet is lower in B2GP-PLYP-D3(BJ), by up to 0.07 eV. The relaxed Rh(NMe2)2⁺ is taken as the singlet in every method.", "In ωB97M-V, Rh(NMe2)2⁺ is a mixture of spins (⟨S²⟩ is 0.90, against 0.00 for a pure singlet), and no energy is corrected for that.", "The methods disagree on the spin of Rh(NMe2)2⁻: the triplet is lower in ωB97M-V, by up to 0.03 eV. The relaxed Rh(NMe2)2⁻ is taken as the singlet in every method.", "In ωB97M-V, Rh(NMe2)2⁻ is a mixture of spins (⟨S²⟩ is 0.53, against 0.00 for a pure singlet), and no energy is corrected for that.", "In ωB97M-V, Rh(NMe2)3 at the anion's structure is a mixture of spins (⟨S²⟩ is 0.40, against 0.00 for a pure singlet), and no energy is corrected for that."]}, "run_times": ["search over shapes, conformers and spins, with the learned potential OrbMol-v2, 2 runs (19 to 28 atoms): 52 to 131 s each on 4 vCPUs (AMD EPYC, Intel Xeon).", "ωB97X-D3(BJ) relaxations of a neutral species, with its vibrations, and its single points in four functionals and with spin–orbit coupling, and its ions at that structure, its Hartree–Fock orbitals and its dipole in small fields, in PySCF (28 atoms): 2,401 s on 16 vCPUs (AMD EPYC).", "search over the ions' shapes, conformers and spins, with the learned potential OrbMol-v2, 3 runs (9 to 28 atoms): 78 to 462 s each on 4 vCPUs (AMD EPYC).", "ωB97X-D3(BJ) relaxations of a cation, with its vibrations, and its single points in four functionals and with spin–orbit coupling, in PySCF (28 atoms): 3,419 s on 16 vCPUs (AMD EPYC).", "ωB97X-D3(BJ) relaxations of an anion, with its vibrations, and its single points in four functionals and with spin–orbit coupling, in PySCF (28 atoms): 4,026 s on 16 vCPUs (AMD EPYC).", "ωB97X-D3(BJ) relaxations of a neutral species, with its vibrations, and its single points in four functionals and with spin–orbit coupling, and its ions at that structure, its Hartree–Fock orbitals and its dipole in small fields, in PySCF (19 atoms): 1,978 s on 8 vCPUs (AMD EPYC).", "ωB97X-D3(BJ) relaxations of a cation, with its vibrations, and its single points in four functionals and with spin–orbit coupling, in PySCF (19 atoms): 1,612 s on 8 vCPUs (AMD EPYC).", "ωB97X-D3(BJ) relaxations of an anion, with its vibrations, and its single points in four functionals and with spin–orbit coupling, in PySCF (19 atoms): 3,212 s on 8 vCPUs (AMD EPYC).", "ωB97X-D3(BJ) relaxations of a neutral species, with its vibrations, and its single points in four functionals and with spin–orbit coupling, and its ions at that structure, its Hartree–Fock orbitals and its dipole in small fields, in PySCF (9 atoms): 333 s on 4 vCPUs (AMD EPYC).", "ωB97X-D3(BJ) relaxations of a cation, with its vibrations, and its single points in four functionals and with spin–orbit coupling, in PySCF (9 atoms): 185 s on 4 vCPUs (Intel Xeon).", "ωB97X-D3(BJ) relaxations of an anion, with its vibrations, and its single points in four functionals and with spin–orbit coupling, in PySCF (9 atoms): 236 s on 4 vCPUs (AMD EPYC).", "a repeat of two charges' ωB97M-V single points, for the orbital between them, in PySCF (28 atoms): 1,266 s on 16 vCPUs (AMD EPYC)."]}